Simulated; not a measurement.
{"formula": "MnAgAu2", "space_group": "Fm-3m", "property": "Mössbauer parameters", "of": {"nucleus": "197Au"}, "method": {"name": "r²SCAN", "program": "dft", "known_error": "In our tests on ten salts, and no alloy, its splittings missed the measured ones by 0.4 mm/s on average, and by as much where they were small."}, "notes": ["The parameters are for atoms at rest. They are calculated with harder PAW data than usual. Velocities are for the γ ray of 77.3 keV. The splitting has the sign of eQVzz, for the ground level's tabulated quadrupole moment Q of +547 mb (Stone, IAEA, INDC(NDS)-0833, 2021).", "The hyperfine field rests on the calculated magnetic order, leaves out its orbital and dipolar parts, which can be as large, and isn't given as a value. It has hardly been tested at this nucleus, and may be several times off.", "Spin–orbit coupling is left out, which can move the gradients at and beside Au. In our tests it moved some heavy elements' by next to nothing, and Bi's in Bi₂Se₃ by over half.", "The gradients are those of the magnetic state, whose order, uneven filling of the orbitals or slight distortion can give a site a gradient or an asymmetry that the structure's symmetry forbids.", "The line was fitted to shifts from −1.47 to +2.45 mm/s, so one outside that range may be further off.", "The remaining notes are on the crystal's structure and ground state.", "r²SCAN can give a metal moments that are too large, or that the real one lacks, and can choose the wrong order."], "caution": "The crystal's structure or ground state is in some doubt; see the notes after the results.", "values": {"sites": {"Au": {"isomer_shift_mm_per_s": null, "contact_hyperfine_field_T": null}}}, "structure": {"cell": {"a": 6.487}, "sites": [["Mn", "4a", 0, 0, 0], ["Ag", "4b", 0.5, 0.5, 0.5], ["Au", "8c", 0.25, 0.25, 0.25]], "relaxed_in": "r²SCAN", "starting_structure": "a calculated one from the Alexandria database"}, "ground_state": {"method": "r²SCAN", "program": "dft", "energy_above_hull_meV_per_atom": 58, "magnetic_order": "antiferromagnetic"}, "notes_on_the_results": {"notes": ["At Au the isomer shift comes out as +2.53 mm/s.", "At Au the calculation gives a quadrupole splitting of −0.01 mm/s, from Vzz = −0.125 along ⟨111⟩ (along its bonds to Ag and Mn) and η = 0 (a coarser mesh of k-points changes it by 0.02 mm/s), with Vzz in 10²¹ V/m². The mesh changes the quadrupole splitting by more than its size, so it isn't given as a value.", "At Au the calculation gives a contact hyperfine field of size 55.4 T.", "By Löwdin's projections, Au's d orbitals hold 9.76 electrons, and dxy + dx²−y² − (dxz + dyz)/2 − dz² is 0.00, with z along the axis of Vzz. These counts move charge from anions to cations, so they compare only between sites with like neighbours, and to about 0.03 electron. A positive imbalance makes Vzz more positive, but uneven p orbitals, which aren't counted, often outweigh it.", "The isomer shift is against a source in Pt, from the density at the nucleus by a straight line that is fitted to the measured shifts of 12 sites. It misses those by nearly a fifth of their range, so the shift isn't given as a value.", "The structure's symmetry would allow no gradient at Au, but the magnetic order, or a distortion too slight to be shown, breaks that symmetry.", "The remaining notes are on the crystal's structure and ground state.", "A non-collinear magnetic order, of which none was calculated, is likely to be lower.", "In its magnetic order, a distortion strains the crystal by up to 0.2%, which is averaged out in the structure that is given."]}, "run_times": {"this_property": ["r²SCAN single point with electric field gradients, 2 runs (8 atoms, spin-polarised, 800 eV cutoff): 66 s (1,372 k-points) and 2.2 min (2,916 k-points) on 16 vCPUs (Intel Xeon).", "r²SCAN single point (8 atoms, 1,728 k-points, spin-polarised): 42 s on 16 vCPUs (Intel Xeon).", "Together these used 65 vCPU-minutes."]}}